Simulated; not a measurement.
{"formula": "CuHg2GaS4", "space_group": "I-4", "property": "point defect", "of": {"defect": "interstitial H"}, "method": {"name": "HSE06 supercell at one k-point, with the atoms held where r²SCAN left them after a search in PBEsol, and corrected for its size", "program": "VASP 6.6.1, with our DFT code for the band gap and the permittivities, and pydefect 0.10.1 for the correction", "known_error": "Hydrogen's levels were 0.09 eV from measured ones on average in eight semiconductors."}, "notes": ["A shallow level's depth isn't the hybrid's own, since the model takes its mass and permittivity from the study in r²SCAN.", "The remaining notes are on the crystal's structure and ground state.", "r²SCAN puts Cu's and Ag's filled d levels too high, so such a compound's gap is typically 0.6 to 1.1 eV too narrow, and can close."], "caution": "Some of these results are doubtful; see the notes after them.", "structure": {"cell": {"a": 5.661, "c": 10.972}, "sites": [["Cu", "2a", 0, 0, 0], ["Hg", "2b", 0, 0, 0.5], ["Hg", "2c", 0, 0.5, 0.25], ["Ga", "2d", 0, 0.5, 0.75], ["S", "8g", 0.2075, 0.2506, 0.8758]], "relaxed_in": "r²SCAN", "starting_structure": "a calculated one from the Alexandria database"}, "values": {"host_band_gap_eV": 0.98, "stable_charges": [1, 0], "transition_levels": [{"charges": "+1/0", "above_valence_band_eV": 0.98, "below_conduction_band_eV": 0.0, "kind": "shallow donor"}]}, "ground_state": {"method": "r²SCAN", "program": "our DFT code", "energy_above_hull_meV_per_atom": 17, "magnetic_order": "none"}, "notes_on_the_results": {"notes": ["Charges from +1 to −1 were calculated, in a supercell of 48 atoms whose images lie 10.5 Å apart. There, at one mean-value k-point, away from Γ, VASP relaxed eleven defect structures with PBEsol, and then, with r²SCAN, the best at each charge that the defect held. A relaxation stops, often at its first step in the second functional, once it is predicted to gain under 4 meV more in the first or 8 meV in the second, and that gain is counted. One that runs out of steps may have up to 50 meV left. The size correction (after Kumagai and Oba) uses a static permittivity of 16 to 21 by axis, from our DFT code's perturbation theory with r²SCAN. That functional gives this crystal a direct gap of only 0.18 eV, so the permittivity is a rough one, from a coarse k-mesh that avoids the points of high symmetry.", "VASP then ran HSE06 on two of the defect's structures and on the perfect cell, with the atoms held. Those are the states that were stable in r²SCAN or might become so, and the hybrid hasn't tested any other charge. The valence-band top is the perfect cell's highest level, moved by r²SCAN's step from its k-point to the true top, and the gap of 1.0 eV is HSE06's by our DFT code. These values leave out spin–orbit coupling, which narrows the ground state's gap by 0.04 eV.", "As the Fermi level rises through the gap, the defect's charge goes from +1 to 0. (+1/0) is shallow: no deeper state of its electron was found, and a hydrogen-like model with a calculated band mass of 0.088 free-electron masses binds it by under 0.01 eV. No negative state was found to be stable in the gap.", "Counting from the valence-band top, the study from r²SCAN's energies, in the same gap, has (+1/0) shallow, under 0.01 eV from the conduction-band bottom by a hydrogen-like model.", "At a charge of +1, it has 1 S at 1.38 Å.", "In HSE06 some of the charge is in a band at a charge of 0, so that state is left out.", "These further numbers aren't settled. A state at a charge of 0 isn't counted, since some of the charge is in a band. If it is counted, then by HSE06's own states, at +1 and 0, (+1/0) lies 0.96 eV inside the conduction band. The energy of so spread an electron depends on the cell. At its one k-point, the perfect crystal's lowest empty level lies 1.14 eV above the conduction-band bottom, and the electron gains up to 0.12 eV by exchange with itself.", "Only its likeliest places were calculated, so a lower one may have been missed. With so narrow a gap in r²SCAN the bands are far from parabolic, so the band mass is rough, and so is a shallow level's depth. Only the nearest neighbours are listed, so longer bonds may be left out."]}, "run_times": {"this_property": ["Our DFT code, r²SCAN single point (8 atoms, 4×4×4 k-mesh): 7 s on 4 vCPUs (AMD EPYC).", "Our DFT code, HSE06 single point, 2 runs (8 atoms, 5×5×5 k-mesh): 52 to 75 s each on 16 vCPUs (AMD EPYC).", "Our DFT code, HSE06 single point with band energies (8 atoms, 5×5×5 k-mesh, bands at 3 k-points): 89 s on 16 vCPUs (AMD EPYC).", "Our DFT code, r²SCAN single point with band energies (8 atoms, 5×5×5 k-mesh, bands at 4 k-points): 8 s on 4 vCPUs (AMD EPYC).", "Our DFT code, r²SCAN DFPT permittivity and Born charges with their ground state (8 atoms, 4×4×4 k-mesh): 1.9 min on 16 vCPUs (AMD EPYC).", "Our DFT code, r²SCAN DFPT Γ-point phonons with their ground state (8 atoms, 4×4×4 k-mesh): 7.2 min on 16 vCPUs (AMD EPYC).", "pydefect, finite-size charge corrections, 12 runs: 2 to 3 s each on 4 vCPUs (Intel Xeon), summing to 26 s.", "Its runs, timed or not, include those on the perfect crystal, and the semilocal search for the defect's structures."]}}